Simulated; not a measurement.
{"formula": "SrZn3Ga2", "space_group": "C2/m", "property": "plasma frequency and Fermi velocity", "method": {"name": "r²SCAN", "program": "The DFT code and BoltzTraP2 26.3.1", "known_error": "In our tests on 28 metals, its plasma frequencies missed the measured ones by 13% in the median and were mostly too high, most of all in the magnets Fe and FeSn, at 1.7 and 2.6 times the measured."}, "notes": ["BoltzTraP2 interpolated the bands from 2017 irreducible k-points. The sums over the Fermi surface are at 300 K, without spin–orbit coupling. The plasma frequency is Drude's, unscreened. All electrons are taken to have one mean free path λ, which isn't calculated. Correlations that make electrons heavier are left out."], "structure": {"cell": {"a": 15.846, "b": 4.178, "c": 7.746, "beta": 113.9}, "sites": [["Sr", "4i", 0.1523, 0, 0.0748], ["Zn", "4i", 0.0322, 0, 0.3691], ["Zn", "4i", 0.3163, 0, 0.5539], ["Zn", "4i", 0.4072, 0, 0.3317], ["Ga", "4i", 0.1889, 0, 0.6768], ["Ga", "4i", 0.4788, 0, 0.8242]], "relaxed_in": "r²SCAN", "starting_structure": "a calculated one from the Alexandria database"}, "values": {"plasma_frequency_eV": 4.35, "rms_fermi_velocity_1e5_m_per_s": 6.61, "resistivity_times_mean_free_path_1e-16_ohm_m2": 18.3, "lowest_plasma_frequency_eV": 3.61, "highest_plasma_frequency_eV": 5.39, "resistivity_times_mean_free_path_along_best_axis_1e-16_ohm_m2": 12.7, "resistivity_times_mean_free_path_along_worst_axis_1e-16_ohm_m2": 23.7}, "ground_state": {"method": "r²SCAN", "program": "dft", "energy_above_hull_meV_per_atom": 68, "magnetic_order": "none"}, "notes_on_the_results": {"notes": ["The plasma frequency is 5.39 eV along b, 3.82 at 9° from a and 3.61 at 9° from the normal to the ab plane, with a root mean square of 4.35. On their own k-mesh, these sums have 0.32 states per eV and atom at the Fermi level.", "The resistivity times λ is 12.7 × 10⁻¹⁶ Ω m² along b, 23.4 at 16° from the normal to the bc plane and 23.7 at 16° from c, with a harmonic mean of 18.3."]}, "run_times": {"this_property": ["r²SCAN single point with band energies, 7 runs (12 atoms, 200 k-points): from 15 s (bands at 112 k-points) to 60 s (bands at 2,017 k-points) on 16 vCPUs (AMD EPYC), summing to 3.1 min.", "BoltzTraP2, band interpolation and Boltzmann transport, 4 runs (12 atoms, 6 bands): from 5 s (112 irreducible k-points) to 20 s (2,017 irreducible k-points) on 4 vCPUs (Intel Xeon), summing to 38 s.", "Together these used 52 vCPU-minutes."]}}